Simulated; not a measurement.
{"material": "amorphous Al₀.₈Mg₀.₂O₁.₄ on Ge", "family": "amorphous insulators on silicon, germanium and other cubic channels", "design": {"channel": "Ge", "host": "Al", "guest": "Mg", "share": 0.2, "nitrogen": 0}, "what": "one periodic stack of amorphous Al₀.₈Mg₀.₂O₁.₄ and Ge(001), with two interfaces", "formula": "Al52Mg13Ge88O107", "method": "A stack is periodic, with two abrupt interfaces on Ge(001), and has no native oxide, interlayer, hydrogen or fixed charge. The insulator has just enough extra anions to take the electrons of the faces' cut bonds. The insulator was melted and quenched between the faces by the learned potential PET-MAD, with every mass set to 25 u, under restraints that keep the channel whole, its back bonds free of anions, the anions apart and the film unpolarised. Then r²SCAN relaxed it for up to about eight steps at one k-point, with the channel's inner planes held, and lined up the two sides by the potentials at their atoms. The insulator's edges are medians over 6 cells of the glass alone, which PET-MAD quenched and r²SCAN relaxed. They are from PBE0 with 1/ε∞ of exact exchange, in one snapshot of PET-MAD's zero-point and 300 K vibrations. The channel's edges are HSE06's at r²SCAN's lattice, with the valence edge raised as spin–orbit coupling raises r²SCAN's. The code is our DFT code, but for the channel's lattice and spin–orbit shift and the glass's ε∞, which are VASP's.", "check_against_measurements": {"summary": "This method failed its check, against internal photoemission from one group on 12 channels and photoemission from seven groups on silicon. Between channels, a change in the insulator's conduction edge over the channel's valence edge was 0.68 eV off (root mean square), where 0.5 was allowed and predicting no change gives 0.70. A change of insulator was 0.69 eV off for electrons, against 0.64, and 0.87 for holes, against 0.92. Without silica, both were about twice as far off as predicting no change. Against internal photoemission, the conduction edges of insulators other than silica lay 0.5 eV too low on silicon, on average, and 0.5 eV too high on germanium. Barriers for holes were 0.7 eV too high on average, and Al₂O₃'s and HfO₂'s on silicon 0.9 to 2.3 eV too high. Nine of the alloy channels weren't compared, SiGe among them. The channel's gap, which the barrier for electrons subtracts, is unchecked, as are the density, the permittivity and the bonds.", "properties": {}}, "caveats": ["The potential feels no long-range field, and it sets where the ions near the interface end up, and so the interface's dipole. Melting eight pairs again in r²SCAN moved their mean barriers by up to 0.7 eV, and the standard errors leave that out.", "A stack has a gap if r²SCAN gives it over 0.3 eV at its one k-point. The others are averaged in, and the mean is unsound if they are the majority.", "By our own rule, a cell is partly crystallised if its cations' strongest Bragg peak is over half a perfect crystal's. Glassy ones have 0.15 to 0.4 of it, and some lie between.", "The hybrid's gaps of these glasses can miss those of real films by about 2 eV either way. Silica's is 9.9 eV against a measured 8.9 (Afanas'ev and Stesmans, 2000)."], "against_photoemission": "This very pair wasn't compared. In the check's Al₂O₃ on Ge, the insulator's conduction edge over the channel's valence edge is 0.58 eV above one group's measured value, and the barrier for holes is 0.48 eV above what follows from that group's gap of the insulator. This design may miss by another amount.", "this_stack": {"electron_barrier_ev": 2.376, "hole_barrier_ev": 3.989, "r2scan_gap_at_one_k_point_ev": 0.58}, "mean_of_all_stacks": {"electron_barrier_ev": 2.925, "hole_barrier_ev": 3.44, "percent_with_a_gap": 70.0}, "partly_crystallised": false, "strongest_bragg_peak_of_the_cations": 0.179, "mean_atom_of_the_channel_faces": {"bonds_to_insulator_anions": 2.0, "bonds_to_insulator_cations": 0.0, "bonds_along_the_face": 0.125, "share_with_under_four_bonds": 0.0}, "largest_force_left_ev_angstrom": 0.085, "quench_ps": 13.8, "structure_from_learned_potential": {"lattice_angstrom": [[11.361, 0.0, 0.0], [0.0, 11.361, 0.0], [0.0, 0.0, 31.667]], "sites_fractional": [["Ge", 0.0098, 0.0873, 0.4582], ["Ge", 0.2523, 0.2247, 0.4446], ["Ge", 0.9793, 0.4672, 0.4559], ["Ge", 0.2661, 0.7664, 0.4509], ["Ge", 0.4783, 0.98, 0.4444], ["Ge", 0.7634, 0.2705, 0.445], ["Ge", 0.5527, 0.5398, 0.4472], ["Ge", 0.7213, 0.7047, 0.4483], ["Ge", 0.1256, 0.3704, 0.4074], ["Ge", 0.3795, 0.1198, 0.3971], ["Ge", 0.112, 0.8857, 0.4103], ["Ge", 0.3823, 0.6256, 0.4069], ["Ge", 0.6262, 0.382, 0.4011], ["Ge", 0.8802, 0.1359, 0.4002], ["Ge", 0.6313, 0.8659, 0.4059], ["Ge", 0.8831, 0.6172, 0.406], ["Ge", 0.0058, 0.2566, 0.3573], ["Ge", 0.244, 0.9913, 0.3591], ["Ge", 0.0037, 0.7518, 0.3617], ["Ge", 0.2511, 0.5, 0.3624], ["Ge", 0.5035, 0.2533, 0.358], ["Ge", 0.752, 0.9992, 0.361], ["Ge", 0.4999, 0.7512, 0.3591], ["Ge", 0.7559, 0.502, 0.3582], ["Ge", 0.125, 0.125, 0.3139], ["Ge", 0.375, 0.375, 0.3139], ["Ge", 0.125, 0.625, 0.3139], ["Ge", 0.375, 0.875, 0.3139], ["Ge", 0.625, 0.125, 0.3139], ["Ge", 0.875, 0.375, 0.3139], ["Ge", 0.625, 0.625, 0.3139], ["Ge", 0.875, 0.875, 0.3139], ["Ge", 0.0, 0.0, 0.2691], ["Ge", 0.25, 0.25, 0.2691], ["Ge", 0.0, 0.5, 0.2691], ["Ge", 0.25, 0.75, 0.2691], ["Ge", 0.5, 0.0, 0.2691], ["Ge", 0.75, 0.25, 0.2691], ["Ge", 0.5, 0.5, 0.2691], ["Ge", 0.75, 0.75, 0.2691], ["Ge", 0.125, 0.375, 0.2242], ["Ge", 0.375, 0.125, 0.2242], ["Ge", 0.125, 0.875, 0.2242], ["Ge", 0.375, 0.625, 0.2242], ["Ge", 0.625, 0.375, 0.2242], ["Ge", 0.875, 0.125, 0.2242], ["Ge", 0.625, 0.875, 0.2242], ["Ge", 0.875, 0.625, 0.2242], ["Ge", 0.0, 0.25, 0.1794], ["Ge", 0.25, 0.0, 0.1794], ["Ge", 0.0, 0.75, 0.1794], ["Ge", 0.25, 0.5, 0.1794], ["Ge", 0.5, 0.25, 0.1794], ["Ge", 0.75, 0.0, 0.1794], ["Ge", 0.5, 0.75, 0.1794], ["Ge", 0.75, 0.5, 0.1794], ["Ge", 0.125, 0.125, 0.1345], ["Ge", 0.375, 0.375, 0.1345], ["Ge", 0.125, 0.625, 0.1345], ["Ge", 0.375, 0.875, 0.1345], ["Ge", 0.625, 0.125, 0.1345], ["Ge", 0.875, 0.375, 0.1345], ["Ge", 0.625, 0.625, 0.1345], ["Ge", 0.875, 0.875, 0.1345], ["Ge", 0.9999, 0.0016, 0.0887], ["Ge", 0.2479, 0.257, 0.0881], ["Ge", 0.0042, 0.497, 0.087], ["Ge", 0.2583, 0.7427, 0.089], ["Ge", 0.4927, 0.0067, 0.0885], ["Ge", 0.7549, 0.2468, 0.0897], ["Ge", 0.499, 0.4983, 0.0877], ["Ge", 0.7444, 0.7543, 0.09], ["Ge", 0.1345, 0.3786, 0.0375], ["Ge", 0.3762, 0.1399, 0.0419], ["Ge", 0.1384, 0.8774, 0.0482], ["Ge", 0.3673, 0.6115, 0.0394], ["Ge", 0.6407, 0.3794, 0.046], ["Ge", 0.866, 0.1183, 0.0415], ["Ge", 0.6141, 0.8788, 0.0455], ["Ge", 0.8727, 0.6281, 0.0478], ["Ge", 0.0083, 0.2344, 0.9979], ["Ge", 0.2325, 0.025, 0.9997], ["Ge", 0.9896, 0.7699, 0.0103], ["Ge", 0.2788, 0.4708, 0.9802], ["Ge", 0.5419, 0.2393, 0.0004], ["Ge", 0.7251, 0.9976, 0.9937], ["Ge", 0.518, 0.7279, 0.0017], ["Ge", 0.7427, 0.5217, 0.9984], ["Al", 0.5061, 0.0414, 0.8539], ["Al", 0.8546, 0.9858, 0.5311], ["O", 0.7786, 0.7675, 0.4942], ["O", 0.128, 0.3428, 0.6505], ["Mg", 0.9402, 0.9206, 0.748], ["O", 0.8346, 0.5005, 0.8621], ["Al", 0.4873, 0.7989, 0.6861], ["O", 0.427, 0.8529, 0.5512], ["O", 0.9808, 0.4843, 0.7053], ["O", 0.5685, 0.5438, 0.6148], ["O", 0.4205, 0.9201, 0.7127], ["Al", 0.4374, 0.3968, 0.6694], ["Al", 0.616, 0.123, 0.5238], ["Mg", 0.8081, 0.5476, 0.8018], ["O", 0.5756, 0.999, 0.8019], ["O", 0.1952, 0.2408, 0.8836], ["O", 0.3085, 0.2087, 0.6061], ["O", 0.7087, 0.1857, 0.4863], ["Mg", 0.2906, 0.6381, 0.6414], ["O", 0.6459, 0.6426, 0.0001], ["O", 0.0428, 0.6763, 0.8829], ["O", 0.4463, 0.9204, 0.8821], ["O", 0.0418, 0.7694, 0.738], ["O", 0.7287, 0.8311, 0.8721], ["Al", 0.9221, 0.1498, 0.7022], ["O", 0.1673, 0.0917, 0.4536], ["O", 0.4447, 0.3476, 0.8002], ["O", 0.9259, 0.1863, 0.6479], ["Al", 0.7062, 0.042, 0.7711], ["O", 0.9097, 0.957, 0.8643], ["O", 0.5109, 0.4594, 0.7162], ["Al", 0.7234, 0.7183, 0.7403], ["O", 0.182, 0.5133, 0.9361], ["Mg", 0.3159, 0.1693, 0.9201], ["O", 0.4937, 0.0526, 0.5827], ["O", 0.1044, 0.2462, 0.726], ["Al", 0.9875, 0.5456, 0.8567], ["O", 0.3733, 0.8771, 0.4635], ["Mg", 0.4544, 0.6135, 0.7357], ["O", 0.8129, 0.8158, 0.7118], ["Al", 0.4621, 0.201, 0.5959], ["O", 0.7891, 0.652, 0.6473], ["O", 0.9988, 0.2204, 0.4874], ["Al", 0.8444, 0.7981, 0.6578], ["Mg", 0.5882, 0.8913, 0.5825], ["O", 0.7268, 0.4061, 0.7804], ["Al", 0.0634, 0.6983, 0.7874], ["O", 0.8061, 0.0674, 0.7233], ["O", 0.414, 0.5287, 0.9468], ["Al", 0.8265, 0.2888, 0.7834], ["O", 0.1072, 0.0021, 0.607], ["Al", 0.0956, 0.7581, 0.6876], ["O", 0.3749, 0.413, 0.5594], ["O", 0.9774, 0.8, 0.8182], ["O", 0.5954, 0.2644, 0.7265], ["O", 0.5679, 0.7549, 0.7352], ["O", 0.1605, 0.7779, 0.5728], ["Al", 0.2135, 0.2505, 0.6848], ["O", 0.3371, 0.2805, 0.4856], ["O", 0.9203, 0.8957, 0.9871], ["Al", 0.0483, 0.8523, 0.8658], ["Al", 0.6443, 0.2578, 0.6722], ["Mg", 0.2304, 0.3705, 0.5922], ["Mg", 0.1048, 0.6275, 0.5415], ["O", 0.0509, 0.6718, 0.9752], ["O", 0.2625, 0.7376, 0.9261], ["O", 0.1916, 0.903, 0.8481], ["O", 0.5007, 0.0435, 0.4965], ["O", 0.3495, 0.4119, 0.872], ["O", 0.2997, 0.021, 0.9499], ["Al", 0.0746, 0.2829, 0.8412], ["O", 0.7269, 0.3904, 0.6773], ["O", 0.6839, 0.1241, 0.6522], ["O", 0.531, 0.2448, 0.5456], ["O", 0.3927, 0.8405, 0.7938], ["Mg", 0.5841, 0.8467, 0.9067], ["O", 0.084, 0.4261, 0.8665], ["O", 0.9807, 0.5732, 0.8014], ["Al", 0.7789, 0.9639, 0.8989], ["Al", 0.1976, 0.1176, 0.5815], ["Al", 0.1278, 0.6652, 0.9291], ["O", 0.927, 0.4555, 0.6321], ["O", 0.4717, 0.1826, 0.8882], ["O", 0.3101, 0.3348, 0.9473], ["Al", 0.817, 0.8217, 0.8266], ["Al", 0.4334, 0.5225, 0.5912], ["O", 0.933, 0.645, 0.5568], ["O", 0.0817, 0.8977, 0.9189], ["Al", 0.1318, 0.1378, 0.7688], ["O", 0.2088, 0.6814, 0.8011], ["O", 0.9116, 0.0984, 0.5612], ["Mg", 0.3361, 0.245, 0.8357], ["O", 0.039, 0.4954, 0.5051], ["O", 0.2442, 0.7047, 0.5024], ["O", 0.1411, 0.6248, 0.6679], ["O", 0.9978, 0.8114, 0.6452], ["Al", 0.2084, 0.3911, 0.8997], ["O", 0.7751, 0.1575, 0.8033], ["O", 0.8768, 0.278, 0.7296], ["O", 0.7549, 0.709, 0.7939], ["O", 0.758, 0.4912, 0.9458], ["Al", 0.4023, 0.9991, 0.5395], ["O", 0.5178, 0.2895, 0.6401], ["Al", 0.9828, 0.3023, 0.6182], ["Al", 0.3057, 0.7608, 0.5514], ["Al", 0.5134, 0.9019, 0.7618], ["O", 0.7087, 0.9142, 0.9473], ["O", 0.8124, 0.9443, 0.7924], ["Al", 0.4617, 0.3237, 0.7473], ["O", 0.0057, 0.0671, 0.7846], ["O", 0.3553, 0.6513, 0.5849], ["O", 0.2316, 0.0956, 0.6786], ["O", 0.6218, 0.9728, 0.7279], ["O", 0.0892, 0.0934, 0.9796], ["O", 0.8964, 0.3256, 0.5704], ["Al", 0.9732, 0.2241, 0.5407], ["Al", 0.0031, 0.367, 0.7406], ["O", 0.4956, 0.7538, 0.9469], ["O", 0.3712, 0.0794, 0.8256], ["O", 0.7438, 0.5697, 0.7229], ["O", 0.1163, 0.5047, 0.5916], ["Al", 0.7157, 0.9986, 0.6852], ["O", 0.9728, 0.3383, 0.7956], ["Al", 0.6699, 0.428, 0.7288], ["O", 0.9679, 0.2897, 0.9485], ["O", 0.5711, 0.4493, 0.8782], ["Al", 0.2812, 0.9742, 0.7114], ["O", 0.3878, 0.6856, 0.687], ["O", 0.3484, 0.3079, 0.7062], ["O", 0.5744, 0.7999, 0.6416], ["O", 0.9362, 0.9755, 0.4849], ["Al", 0.6149, 0.1868, 0.9145], ["Al", 0.0729, 0.4982, 0.6486], ["O", 0.3444, 0.471, 0.6369], ["Al", 0.1117, 0.999, 0.6616], ["Al", 0.4543, 0.4003, 0.9167], ["Al", 0.8995, 0.0701, 0.8244], ["O", 0.6574, 0.0596, 0.8835], ["O", 0.6293, 0.1252, 0.9724], ["Mg", 0.9453, 0.484, 0.5652], ["O", 0.5453, 0.3097, 0.9491], ["O", 0.5229, 0.4658, 0.4943], ["O", 0.013, 0.0225, 0.7012], ["O", 0.4389, 0.5816, 0.7929], ["O", 0.7441, 0.2786, 0.9019], ["O", 0.9545, 0.1923, 0.86], ["Al", 0.4431, 0.35, 0.516], ["O", 0.2609, 0.0465, 0.5402], ["O", 0.1965, 0.8759, 0.6805], ["Al", 0.8868, 0.2152, 0.9099], ["O", 0.4128, 0.643, 0.8651], ["O", 0.7845, 0.9316, 0.6407], ["O", 0.0987, 0.2393, 0.5761], ["Al", 0.4555, 0.4829, 0.8365], ["O", 0.6907, 0.7459, 0.5739], ["Al", 0.6493, 0.6713, 0.6194], ["Al", 0.3945, 0.6642, 0.9191], ["Al", 0.7261, 0.4383, 0.8958], ["Mg", 0.2779, 0.9006, 0.9051], ["Al", 0.292, 0.9554, 0.8113], ["Al", 0.8353, 0.5102, 0.6754], ["Al", 0.0431, 0.8591, 0.5911], ["Al", 0.8232, 0.7407, 0.5461], ["O", 0.8414, 0.3944, 0.4663], ["Mg", 0.813, 0.0858, 0.6111], ["O", 0.8736, 0.0701, 0.9314], ["O", 0.9087, 0.868, 0.5626], ["O", 0.2318, 0.0158, 0.7614], ["O", 0.1845, 0.2404, 0.804], ["Al", 0.9961, 0.9858, 0.9507], ["O", 0.704, 0.0096, 0.5476], ["Al", 0.3526, 0.6971, 0.8162]]}, "structure_after_r2scan": {"lattice_angstrom": [[11.361, 0.0, 0.0], [0.0, 11.361, 0.0], [0.0, 0.0, 31.667]], "sites_fractional": [["Ge", 0.0017, 0.0937, 0.4599], ["Ge", 0.2469, 0.2241, 0.4456], ["Ge", 0.9775, 0.4699, 0.4566], ["Ge", 0.2687, 0.7655, 0.4525], ["Ge", 0.4757, 0.9815, 0.4455], ["Ge", 0.7606, 0.273, 0.4457], ["Ge", 0.552, 0.5405, 0.4489], ["Ge", 0.7175, 0.7068, 0.4496], ["Ge", 0.1228, 0.371, 0.409], ["Ge", 0.3788, 0.1225, 0.399], ["Ge", 0.1233, 0.874, 0.4062], ["Ge", 0.3814, 0.6225, 0.4061], ["Ge", 0.623, 0.3832, 0.4009], ["Ge", 0.8763, 0.1357, 0.3997], ["Ge", 0.6282, 0.8673, 0.4077], ["Ge", 0.8786, 0.6181, 0.408], ["Ge", 0.005, 0.2565, 0.3578], ["Ge", 0.2468, 0.9949, 0.3589], ["Ge", 0.9974, 0.7491, 0.3614], ["Ge", 0.248, 0.4986, 0.3621], ["Ge", 0.5026, 0.2525, 0.3578], ["Ge", 0.7488, 0.9976, 0.3609], ["Ge", 0.4989, 0.752, 0.3596], ["Ge", 0.7556, 0.502, 0.3584], ["Ge", 0.125, 0.125, 0.3139], ["Ge", 0.375, 0.375, 0.3139], ["Ge", 0.125, 0.625, 0.3139], ["Ge", 0.375, 0.875, 0.3139], ["Ge", 0.625, 0.125, 0.3139], ["Ge", 0.875, 0.375, 0.3139], ["Ge", 0.625, 0.625, 0.3139], ["Ge", 0.875, 0.875, 0.3139], ["Ge", 0.0, 0.0, 0.2691], ["Ge", 0.25, 0.25, 0.2691], ["Ge", 0.0, 0.5, 0.2691], ["Ge", 0.25, 0.75, 0.2691], ["Ge", 0.5, 0.0, 0.2691], ["Ge", 0.75, 0.25, 0.2691], ["Ge", 0.5, 0.5, 0.2691], ["Ge", 0.75, 0.75, 0.2691], ["Ge", 0.125, 0.375, 0.2242], ["Ge", 0.375, 0.125, 0.2242], ["Ge", 0.125, 0.875, 0.2242], ["Ge", 0.375, 0.625, 0.2242], ["Ge", 0.625, 0.375, 0.2242], ["Ge", 0.875, 0.125, 0.2242], ["Ge", 0.625, 0.875, 0.2242], ["Ge", 0.875, 0.625, 0.2242], ["Ge", 0.0, 0.25, 0.1794], ["Ge", 0.25, 0.0, 0.1794], ["Ge", 0.0, 0.75, 0.1794], ["Ge", 0.25, 0.5, 0.1794], ["Ge", 0.5, 0.25, 0.1794], ["Ge", 0.75, 0.0, 0.1794], ["Ge", 0.5, 0.75, 0.1794], ["Ge", 0.75, 0.5, 0.1794], ["Ge", 0.125, 0.125, 0.1345], ["Ge", 0.375, 0.375, 0.1345], ["Ge", 0.125, 0.625, 0.1345], ["Ge", 0.375, 0.875, 0.1345], ["Ge", 0.625, 0.125, 0.1345], ["Ge", 0.875, 0.375, 0.1345], ["Ge", 0.625, 0.625, 0.1345], ["Ge", 0.875, 0.875, 0.1345], ["Ge", 0.9977, 0.0037, 0.0894], ["Ge", 0.247, 0.2576, 0.0888], ["Ge", 0.0037, 0.4984, 0.0875], ["Ge", 0.2549, 0.7445, 0.0897], ["Ge", 0.4919, 0.0072, 0.0894], ["Ge", 0.7534, 0.247, 0.0906], ["Ge", 0.4967, 0.4998, 0.0882], ["Ge", 0.7431, 0.7536, 0.0906], ["Ge", 0.1302, 0.3759, 0.0381], ["Ge", 0.3726, 0.1382, 0.0427], ["Ge", 0.1332, 0.8775, 0.049], ["Ge", 0.3626, 0.6134, 0.0402], ["Ge", 0.6371, 0.3777, 0.0471], ["Ge", 0.8624, 0.1182, 0.0423], ["Ge", 0.6135, 0.8804, 0.0465], ["Ge", 0.8704, 0.6271, 0.0482], ["Ge", 0.003, 0.2333, 0.0001], ["Ge", 0.2273, 0.0239, 0.0017], ["Ge", 0.9851, 0.7705, 0.0115], ["Ge", 0.2723, 0.4701, 0.9822], ["Ge", 0.5374, 0.2384, 0.0021], ["Ge", 0.7242, 0.9975, 0.9954], ["Ge", 0.5136, 0.7292, 0.0046], ["Ge", 0.7354, 0.5218, 0.0001], ["Al", 0.4978, 0.0406, 0.8569], ["Al", 0.8465, 0.9892, 0.532], ["O", 0.7739, 0.7662, 0.4961], ["O", 0.1191, 0.3447, 0.6528], ["Mg", 0.9293, 0.9247, 0.7488], ["O", 0.8271, 0.5012, 0.8642], ["Al", 0.4776, 0.7998, 0.6881], ["O", 0.4202, 0.8553, 0.5525], ["O", 0.9712, 0.4863, 0.7076], ["O", 0.5612, 0.5474, 0.6151], ["O", 0.4112, 0.9208, 0.7152], ["Al", 0.4279, 0.3984, 0.671], ["Al", 0.6107, 0.1266, 0.5242], ["Mg", 0.8014, 0.5474, 0.8031], ["O", 0.5667, 0.999, 0.8046], ["O", 0.1858, 0.2403, 0.8864], ["O", 0.3009, 0.2108, 0.607], ["O", 0.7054, 0.1891, 0.4872], ["Mg", 0.281, 0.6407, 0.6428], ["O", 0.6361, 0.6376, 0.0108], ["O", 0.0378, 0.6756, 0.8851], ["O", 0.4418, 0.9184, 0.8856], ["O", 0.0339, 0.7738, 0.7404], ["O", 0.7236, 0.8316, 0.874], ["Al", 0.9105, 0.1516, 0.7031], ["O", 0.1575, 0.0914, 0.4526], ["O", 0.4336, 0.3479, 0.802], ["O", 0.916, 0.1891, 0.6492], ["Al", 0.6972, 0.042, 0.7736], ["O", 0.9041, 0.9605, 0.8671], ["O", 0.5007, 0.4619, 0.7181], ["Al", 0.7143, 0.7187, 0.7421], ["O", 0.1743, 0.5118, 0.9384], ["Mg", 0.3076, 0.1691, 0.9226], ["O", 0.4841, 0.054, 0.585], ["O", 0.0979, 0.2503, 0.729], ["Al", 0.98, 0.5467, 0.8586], ["O", 0.3683, 0.881, 0.4644], ["Mg", 0.4434, 0.6155, 0.7379], ["O", 0.805, 0.8162, 0.7142], ["Al", 0.4542, 0.203, 0.5972], ["O", 0.7798, 0.6546, 0.6495], ["O", 0.9969, 0.2244, 0.4899], ["Al", 0.8357, 0.8001, 0.6601], ["Mg", 0.5799, 0.8944, 0.5841], ["O", 0.7173, 0.4069, 0.782], ["Al", 0.0552, 0.7011, 0.7895], ["O", 0.7981, 0.0667, 0.7253], ["O", 0.4064, 0.5264, 0.9495], ["Al", 0.8166, 0.2895, 0.7851], ["O", 0.0998, 0.004, 0.6087], ["Al", 0.0873, 0.761, 0.6898], ["O", 0.3678, 0.4152, 0.5606], ["O", 0.9687, 0.8001, 0.8213], ["O", 0.5855, 0.2668, 0.7279], ["O", 0.5589, 0.7562, 0.7374], ["O", 0.1533, 0.7805, 0.5748], ["Al", 0.2038, 0.2534, 0.6873], ["O", 0.3284, 0.2788, 0.4879], ["O", 0.9129, 0.8968, 0.9893], ["Al", 0.0403, 0.854, 0.8683], ["Al", 0.6348, 0.2605, 0.6735], ["Mg", 0.2229, 0.3729, 0.5939], ["Mg", 0.0976, 0.6284, 0.5443], ["O", 0.0424, 0.6706, 0.9763], ["O", 0.2586, 0.7364, 0.9305], ["O", 0.1843, 0.9018, 0.8504], ["O", 0.4946, 0.046, 0.4979], ["O", 0.3408, 0.4104, 0.8744], ["O", 0.2921, 0.0193, 0.9516], ["Al", 0.0642, 0.2843, 0.8431], ["O", 0.7172, 0.3925, 0.6789], ["O", 0.6751, 0.1265, 0.6542], ["O", 0.5245, 0.246, 0.5469], ["O", 0.3841, 0.8411, 0.7963], ["Mg", 0.5806, 0.8444, 0.909], ["O", 0.0755, 0.4264, 0.8686], ["O", 0.9734, 0.5753, 0.8035], ["Al", 0.7725, 0.9652, 0.9007], ["Al", 0.1904, 0.1192, 0.5828], ["Al", 0.1229, 0.6638, 0.9311], ["O", 0.9179, 0.4574, 0.6343], ["O", 0.4647, 0.1818, 0.8911], ["O", 0.3037, 0.3334, 0.9501], ["Al", 0.8091, 0.8204, 0.828], ["Al", 0.4257, 0.5248, 0.5924], ["O", 0.9273, 0.6504, 0.5607], ["O", 0.0747, 0.8972, 0.9216], ["Al", 0.1224, 0.1393, 0.7707], ["O", 0.2008, 0.6813, 0.8026], ["O", 0.9014, 0.1023, 0.5622], ["Mg", 0.3259, 0.2446, 0.8376], ["O", 0.0305, 0.5016, 0.5066], ["O", 0.2398, 0.7091, 0.5037], ["O", 0.1318, 0.627, 0.6702], ["O", 0.9893, 0.8149, 0.6473], ["Al", 0.1993, 0.3901, 0.902], ["O", 0.7665, 0.1581, 0.8052], ["O", 0.8686, 0.2786, 0.7315], ["O", 0.7464, 0.7086, 0.7957], ["O", 0.7382, 0.5049, 0.9464], ["Al", 0.3957, 0.0018, 0.5409], ["O", 0.5086, 0.2919, 0.6416], ["Al", 0.9746, 0.3057, 0.6199], ["Al", 0.2982, 0.7644, 0.5532], ["Al", 0.5045, 0.9028, 0.764], ["O", 0.7041, 0.914, 0.9492], ["O", 0.8042, 0.9449, 0.7949], ["Al", 0.4523, 0.3265, 0.749], ["O", 0.9972, 0.0676, 0.7867], ["O", 0.3456, 0.6526, 0.586], ["O", 0.2233, 0.0987, 0.6807], ["O", 0.6123, 0.9752, 0.7303], ["O", 0.0839, 0.0935, 0.9821], ["O", 0.8895, 0.3295, 0.5719], ["Al", 0.9659, 0.2275, 0.5427], ["Al", 0.9942, 0.3686, 0.7427], ["O", 0.4986, 0.7447, 0.9488], ["O", 0.3613, 0.078, 0.8297], ["O", 0.7345, 0.5706, 0.7247], ["O", 0.1075, 0.5055, 0.5939], ["Al", 0.7047, 0.0018, 0.6872], ["O", 0.9624, 0.3396, 0.7978], ["Al", 0.6606, 0.4293, 0.7304], ["O", 0.9633, 0.2909, 0.9509], ["O", 0.5619, 0.4479, 0.8798], ["Al", 0.2728, 0.977, 0.7133], ["O", 0.3776, 0.687, 0.689], ["O", 0.3394, 0.3106, 0.708], ["O", 0.5644, 0.8016, 0.6436], ["O", 0.9273, 0.9802, 0.4854], ["Al", 0.6085, 0.188, 0.9169], ["Al", 0.0636, 0.5, 0.651], ["O", 0.3367, 0.4739, 0.6382], ["Al", 0.1037, 0.0019, 0.6633], ["Al", 0.4458, 0.3982, 0.9189], ["Al", 0.8912, 0.071, 0.8265], ["O", 0.6515, 0.0615, 0.8858], ["O", 0.6254, 0.1253, 0.9747], ["Mg", 0.9347, 0.4885, 0.5673], ["O", 0.5392, 0.3099, 0.9513], ["O", 0.5169, 0.4649, 0.4949], ["O", 0.0051, 0.0273, 0.7028], ["O", 0.4302, 0.5822, 0.7954], ["O", 0.7378, 0.2818, 0.9055], ["O", 0.945, 0.1939, 0.8624], ["Al", 0.4353, 0.3509, 0.5174], ["O", 0.2534, 0.0474, 0.5415], ["O", 0.188, 0.8789, 0.6824], ["Al", 0.8802, 0.2169, 0.9125], ["O", 0.4017, 0.6419, 0.8677], ["O", 0.7752, 0.9335, 0.6433], ["O", 0.0904, 0.2401, 0.5783], ["Al", 0.4459, 0.4818, 0.8385], ["O", 0.6845, 0.7508, 0.5761], ["Al", 0.6409, 0.6747, 0.6211], ["Al", 0.3897, 0.6623, 0.9218], ["Al", 0.7166, 0.4403, 0.8973], ["Mg", 0.2722, 0.8982, 0.9072], ["Al", 0.2826, 0.9562, 0.8131], ["Al", 0.8258, 0.5122, 0.6772], ["Al", 0.0348, 0.8608, 0.5929], ["Al", 0.8169, 0.7443, 0.5484], ["O", 0.84, 0.3955, 0.466], ["Mg", 0.8052, 0.087, 0.6128], ["O", 0.867, 0.0722, 0.9346], ["O", 0.9017, 0.873, 0.5639], ["O", 0.2244, 0.0189, 0.7636], ["O", 0.1743, 0.2396, 0.8068], ["Al", 0.99, 0.9869, 0.953], ["O", 0.6956, 0.0117, 0.5482], ["Al", 0.3439, 0.6976, 0.8187]]}, "definitions": "The barrier for holes is the channel's valence edge less the insulator's, and that for electrons is the insulator's conduction edge less the channel's. By our own rule, the glass's valence edge passes over one filled level for every 20 anions, which in oxides usually puts it 0.2 to 0.7 eV under the highest, and with nitrogen can put it further. Its conduction edge passes over up to as many empty levels that are spread over fewer than ten atoms.", "run_times": ["r²SCAN and HSE06 on the channel's crystal in our DFT code (8 atoms): 44 s on 16 vCPUs (Intel Xeon).", "melt, quench and vibrations of the glass with PET-MAD, 6 runs (120 atoms): 1,024 to 1,135 s each on 4 vCPUs (Intel Xeon).", "r²SCAN relaxation of the glass in our DFT code, 6 runs (120 atoms): 125 to 513 s each on 16 vCPUs (AMD EPYC, Intel Xeon).", "levels of the glass in our DFT code, once with HSE06 and twice with dielectric-dependent PBE0, 6 runs (120 atoms): 179 to 343 s each on 16 vCPUs (AMD EPYC, Intel Xeon).", "melt and quench of the insulator on the channel with PET-MAD, 10 runs (260 atoms): 625 to 1,702 s each on 16 vCPUs (AMD EPYC, Intel Xeon).", "r²SCAN relaxation of the stack in our DFT code, 10 runs (260 atoms): 230 to 518 s each on 16 vCPUs (AMD EPYC, Intel Xeon)."]}